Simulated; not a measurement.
{"fragment": "Ru(C2H5)Cp(CO)2", "formula": "RuC9H10O2", "covered_by": "O*, 16 in the cell, or 10.1 a nm²", "abbreviations": {"Cp": "cyclopentadienyl, C5H5"}, "face": "Ru(0001)", "about": "Part of a network of reactions for the thermal atomic layer deposition of Ru on itself. The slab was cut from the crystal at rev-vdW-DF2's lattice (a = 2.711, c = 4.276 Å), and is 6.4 Å thick, with its lowest 50% of atoms held. In rev-vdW-DF2's tests of this slab with Cl, CO and an adatom, a finer k-mesh than the energies' moved an energy of adsorption by up to 0.01 eV (0.5%), a wider cell (where the site was the same) by 0.01 eV (0.6%), and more held layers by 0.07 eV (3.3%), where the percentages are of those energies' mean size.", "method": "Plane-wave PAW DFT in our DFT code. rev-vdW-DF2 made the structures and vibrations, from starts that learned potentials proposed, and r²SCAN+rVV10, optB88-vdW and RPBE are single points on those structures. optB88-vdW is close kin to rev-vdW-DF2, so their agreement shows little. RPBE has no dispersion, so it binds large fragments too weakly, to the slab and to each other. A star marks what is adsorbed. Energies are electronic, with no zero-point energy unless they say so. PET-MAD ran with D3 dispersion. The slab is Ru100, with its lowest 50 atoms held, in a cell of 1.59 nm² by 27.5 Å, with a dipole correction. Its k-mesh is 2×2 shifted for structures and 3×3 shifted for energies, which are extrapolated from a Gaussian smearing of 0.2 eV. Each energy had a search for lower electronic states. rev-vdW-DF2's also tested for a magnet, and the other methods have spin only where it found one. In a bond or a structure the slab's atoms are marked (s) and the layer's (l), and z is from the slab's highest atom under the layer alone. Atoms count as bonded within 1.22 times the sum of their covalent radii plus 0.1 Å, and hollows of different stacking aren't told apart. Wavenumbers are with the slab held still, so by the reduced mass the stretch of a bond to one of its atoms is too low, by up to about half where that atom is much the lighter. The layer is held still too, so the stretch of a heavy atom's bond to one of its light atoms can be several times too low. The layer's copies are spectators, and whatever the equation names is added to them. Every structure has that same count, which stay whole on the slab but are arranged anew, and its energy is taken against the layer alone, as its own search arranged it, which needn't be the lowest way. What is added can squeeze the spectators into the rest of a small cell, which can cost more than on a wide face at this coverage. Only a metal atom that is added, bare or in a complex, may bond to spectators, and not if one of its ligands is their like. Any other bond to one counts as another species, and so as another step. Whether such a layer would form, or last at a process's temperature, isn't tested here.", "the_layer_alone_in_rev-vdW-DF2": {"copies_by_their_bonds": {"O to 3 Ru": 16}}, "known_errors": ["Against 9 binding energies of H, O and small molecules on Ru, Rh and Ir, derived from measurements, the mean absolute error was 0.33 eV (29% of the mean size) in rev-vdW-DF2, 0.49 (43%) in r²SCAN+rVV10, 0.33 (29%) in optB88-vdW and 0.29 (25%) in RPBE. In rev-vdW-DF2, all of them were too strong. RPBE's error is mostly that of NH₃ and two alkanes, which it binds too weakly or not at all. In rev-vdW-DF2, 7 differences between them of over 0.2 eV (0.61 on average) were 25% off, and 100% had the right sign. So rev-vdW-DF2 missed our pass mark (0.2 eV and 25%, with differences under 50% off and 85% right in sign). Trends between faces are barely tested. No measured case had a halogen, a precursor or a large ligand, or was on Mo or a compound.", "In all 26 whole reactions that were checked against tabulated enthalpies (of metal halides, carbonyls and RuO₄), all four methods put the way from the gaseous precursor to the film too far uphill, by a mean 1.6 to 1.9 eV a molecule (47% to 57% of the mean size). Their spread doesn't show this error, and how it's shared among the steps is unknown.", "That check is of clean faces. Among spectators only two values were checked, water's binding among O on Ru and CO's barrier to burning among O on Rh (with 0.44 of a layer, against the measured 0.5), and the mean absolute error was 0.18 eV (20% of the mean size) in rev-vdW-DF2, 0.33 (37%) in r²SCAN+rVV10, 0.18 (21%) in optB88-vdW and 0.27 (30%) in RPBE. These are too few for a pass.", "A lower arrangement may exist. A fragment that is no step's reactant has seldom had such a start.", "Of 161 random states and tops on covered faces, a search twice as long from another seed found one lower by over 0.1 eV for 29 (18%), by 1.12 eV at most, and only a higher one for 25. It found one for 1 of the 2 that had none.", "In 14 random cases with no spin in the narrower cells, VASP's r²SCAN+rVV10 gave the saddles' heights over their two ends within 0.008 eV of this program's on average (1.0% of their mean size), and 0.04 eV at worst."], "search": "The learned potential PET-MAD relaxed 56 starts, and then 48 changes to the lowest. The starts brought the free molecule down onto the layer or into a hole in it, or took its poses from the clean face, so a lower form may lie behind a barrier. Another learned potential relaxed the lowest again. DFT relaxed 5 of the proposed structures. The given state is from one that was taken from the path of a step.", "reaction": "Ru(C2H5)Cp(CO)2(g) → Ru(C2H5)Cp(CO)2*", "its_energy_eV": {"covered": {"rev-vdW-DF2": -1.23, "r²SCAN+rVV10": -1.79, "optB88-vdW": -1.23, "RPBE": 1.58, "range": "3.37 eV, 231% of their mean size (0.56 eV without RPBE)", "signs": "differ, but only by RPBE's"}, "clean": {"rev-vdW-DF2": -2.81, "r²SCAN+rVV10": -3.31, "optB88-vdW": -2.64, "RPBE": -0.34}}, "rise_from_the_clean_face_eV": {"rev-vdW-DF2": 1.58, "r²SCAN+rVV10": 1.53, "optB88-vdW": 1.42, "RPBE": 1.92, "range": "0.50 eV, 31% of their mean size (0.16 eV without RPBE)", "signs": "agree"}, "in_rev-vdW-DF2": {"bonded": "Ru to 3 Ru; C to 3 Ru; O to 1 Ru; C to 1 Ru", "bonded_on_the_clean_face": "Ru to 3 Ru; C to 3 Ru (×2); O to 1 Ru (×2)", "bonds_to_the_slab_Å": {"Ru1–Ru(s)": [2.82, 2.86, 3.14], "C19–Ru(s)": [2.13, 2.21, 2.36], "O20–Ru(s)": [2.14], "C21–Ru(s)": [2.01]}, "own_bonds_Å": {"Ru1–C2": 2.24, "C2–C5": 1.51, "Ru1–C9": 2.24, "Ru1–C11": 2.33, "C9–C11": 1.43, "Ru1–C13": 2.33, "C11–C13": 1.42, "Ru1–C15": 2.25, "C13–C15": 1.43, "Ru1–C17": 2.22, "C9–C17": 1.44, "C15–C17": 1.42, "Ru1–C19": 1.99, "C19–O20": 1.25, "Ru1–C21": 2.1, "C21–O22": 1.18}, "bader_charge_e": -0.15, "bader_charges_e": {"Ru1": 0.71, "C2": -0.12, "C5": 0.03, "C9": -0.08, "C11": -0.07, "C13": -0.07, "C15": -0.07, "C17": -0.09, "C19": 0.41, "O20": -1.05, "C21": 0.76, "O22": -1.08}, "work_function_eV": {"the_layer_alone": 6.42, "with_it": 5.16}, "wavenumbers_cm-1": "46 73 78 84 111 121 152 158 174 189 237 258 268 283 297 316 321 342 351 387 415 424 440 456 553 565 574 682 809 816 828 846 869 919 926 936 945 992 1008 1013 1050 1053 1116 1139 1207 1245 1344 1349 1356 1393 1406 1416 1419 1432 1439 1783 2918 2946 2979 3012 3033 3136 3151 3160 3162 3181", "to_the_nearest_spectators_Å": ["C19–O(l) 2.69", "C21–O(l) 2.85", "C21–O(l) 2.99"], "structure_Å": "Ru1 0.00 0.00 2.49; C2 -1.20 -1.74 3.23; H3 -2.02 -1.29 3.80; H4 -1.63 -2.15 2.31; C5 -0.46 -2.80 4.01; H6 0.49 -3.11 3.55; H7 -1.10 -3.71 4.05; H8 -0.27 -2.50 5.06; C9 -0.36 0.65 4.60; H10 -1.23 0.31 5.15; C11 -0.27 1.86 3.86; H12 -1.08 2.58 3.70; C13 1.02 1.93 3.28; H14 1.39 2.74 2.65; C15 1.75 0.77 3.68; H16 2.77 0.53 3.39; C17 0.91 -0.02 4.51; H18 1.19 -0.95 4.99; C19 1.26 -1.22 1.54; O20 2.28 -1.83 1.94; C21 -1.95 0.54 1.93; O22 -2.84 0.83 2.65; Ru(s) -0.04 -1.93 0.01; Ru(s) -1.38 0.34 0.01; Ru(s) 1.28 0.38 0.00; Ru(s) 2.67 -2.03 -0.16; O(l) -0.03 -3.54 1.14; O(l) -4.04 -1.24 1.15; O(l) -1.31 3.37 1.21"}, "run_times": ["a search for a fragment's layers with the learned potential PET-MAD (137 atoms): 3,325 s on 16 vCPUs (AMD EPYC).", "anneals by molecular dynamics, and relaxations with a learned potential, and not DFT (116 atoms): 103 s on one shared H100.", "relaxations with a learned potential, and not DFT, 2 runs (116 to 138 atoms): 1 to 3 s each on one shared H100.", "rev-vdW-DF2 relaxation of a slab in our DFT code, 9 runs (116 to 138 atoms): 72 to 2,925 s each on 16 vCPUs (AMD EPYC, Intel Xeon).", "rev-vdW-DF2 single point on a slab in our DFT code, with a search for lower electronic states, 6 runs (116 to 138 atoms): 48 to 1,579 s each on 16 vCPUs (AMD EPYC, Intel Xeon).", "a search for a fragment's poses with the learned potential PET-MAD (122 atoms): 853 s on 16 vCPUs (AMD EPYC).", "a search for a fragment's poses among spectators with the learned potential PET-MAD (138 atoms): 1,635 s on 16 vCPUs (Intel Xeon).", "r²SCAN+rVV10 single point on a slab in our DFT code, with a search for lower electronic states, 4 runs (116 to 138 atoms): 282 to 688 s each on 16 vCPUs (AMD EPYC).", "optB88-vdW single point on a slab in our DFT code, with a search for lower electronic states, 4 runs (116 to 138 atoms): 92 to 259 s each on 16 vCPUs (AMD EPYC, Intel Xeon).", "RPBE single point on a slab in our DFT code, with a search for lower electronic states, 4 runs (116 to 138 atoms): 77 to 233 s each on 16 vCPUs (AMD EPYC).", "a run of our DFT code that needed more memory (138 atoms): 1,142 s on 16 vCPUs (AMD EPYC).", "rev-vdW-DF2 single point on a slab in our DFT code, with a search for lower electronic states (138 atoms): 2,069 s on 32 vCPUs (Intel Xeon).", "rev-vdW-DF2 force constants of an adsorbate by finite differences in our DFT code, 4 runs (138 atoms): 1,332 to 2,227 s each on 16 vCPUs (AMD EPYC, Intel Xeon).", "rev-vdW-DF2 relaxation with a molecule's height held in our DFT code, with the learned potential PET-MAD choosing the steps, 2 runs (138 atoms): 276 to 1,382 s each on 16 vCPUs (AMD EPYC, Intel Xeon)."]}